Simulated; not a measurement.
{"series": "Responses to fields and strains: AlN with 4 Y on cation sites, in a cell of 48 formula units, as a film", "what_changes": "the strain", "about": "These values are gathered from the members' own records, and the series may have further members that aren't given here. A pair of members is compared in the methods that have both. The methods disagree on it if two put it in opposite orders, each by more than any stated margin, and it's otherwise too close to tell if one is within that margin. Signs are counted likewise. A percentage is null where the mean size is within the margin. Agreement between methods doesn't show that they're right.", "quantities": [{"quantity": "the wurtzite phase's static permittivity along c", "methods_and_checks": ["DFT, for one domain at 0 K, from structures that the learned potential PET-MAD proposed. Each functional has its own relaxations. Against measurements, the static permittivity of stress-free cells in r²SCAN+rVV10 had errors of −35 to +15% (9 values) in AlN and its alloys."], "members": [{"member": "-3%", "r²SCAN+rVV10": 9.61, "r²SCAN": 9.65, "PBEsol": 10.22, "LDA": 9.97}, {"member": "-2%", "r²SCAN+rVV10": 9.79, "r²SCAN": 9.83, "PBEsol": 10.42, "LDA": 10.16}, {"member": "-1%", "r²SCAN+rVV10": 10.01, "r²SCAN": 10.05, "PBEsol": 10.67, "LDA": 10.41}, {"member": "0%", "r²SCAN+rVV10": 10.26, "r²SCAN": 10.29, "PBEsol": 10.96, "LDA": 10.69}, {"member": "1%", "r²SCAN+rVV10": 10.51, "r²SCAN": 10.53, "PBEsol": 11.28, "LDA": 10.99}, {"member": "2%", "r²SCAN+rVV10": 10.77, "r²SCAN": 10.79, "PBEsol": 11.62, "LDA": 11.32}, {"member": "3%", "r²SCAN+rVV10": 11.05, "r²SCAN": 11.05, "PBEsol": 11.99, "LDA": 11.69}], "agreement": {"margin": 0.05, "all methods": {"on_each_member's_sign": {"agree": 7, "disagree": 0}, "on_each_pair's_order": {"agree": 21, "disagree": 0}}, "r²SCAN against r²SCAN+rVV10": {"on_each_member's_sign": {"agree": 7, "disagree": 0}, "on_each_pair's_order": {"agree": 21, "disagree": 0}, "mean_difference": 0.0271, "mean_absolute_difference_as_percent_of_the_mean_size": 0.3, "mean_absolute_difference_in_changes_between_members_as_percent_of_their_mean_size": 2.7}, "PBEsol against r²SCAN+rVV10": {"on_each_member's_sign": {"agree": 7, "disagree": 0}, "on_each_pair's_order": {"agree": 21, "disagree": 0}, "mean_difference": 0.737, "mean_absolute_difference_as_percent_of_the_mean_size": 7.2, "mean_absolute_difference_in_changes_between_members_as_percent_of_their_mean_size": 22.7}, "LDA against r²SCAN+rVV10": {"on_each_member's_sign": {"agree": 7, "disagree": 0}, "on_each_pair's_order": {"agree": 21, "disagree": 0}, "mean_difference": 0.461, "mean_absolute_difference_as_percent_of_the_mean_size": 4.5, "mean_absolute_difference_in_changes_between_members_as_percent_of_their_mean_size": 18.9}}}, {"quantity": "the wurtzite phase's e33, in C/m²", "methods_and_checks": ["DFT, for one domain at 0 K, from structures that the learned potential PET-MAD proposed. Each functional has its own relaxations. Against measurements, the constants e of stress-free cells in r²SCAN+rVV10 had errors of −13 to +24% (14 values) in AlN and its alloys."], "members": [{"member": "-3%", "r²SCAN+rVV10": 1.14, "r²SCAN": 1.09, "PBEsol": 1.18, "LDA": 1.25}, {"member": "-2%", "r²SCAN+rVV10": 1.33, "r²SCAN": 1.28, "PBEsol": 1.39, "LDA": 1.45}, {"member": "-1%", "r²SCAN+rVV10": 1.52, "r²SCAN": 1.47, "PBEsol": 1.59, "LDA": 1.66}, {"member": "0%", "r²SCAN+rVV10": 1.71, "r²SCAN": 1.66, "PBEsol": 1.8, "LDA": 1.87}, {"member": "1%", "r²SCAN+rVV10": 1.9, "r²SCAN": 1.85, "PBEsol": 2.02, "LDA": 2.08}, {"member": "2%", "r²SCAN+rVV10": 2.1, "r²SCAN": 2.05, "PBEsol": 2.24, "LDA": 2.31}, {"member": "3%", "r²SCAN+rVV10": 2.32, "r²SCAN": 2.26, "PBEsol": 2.49, "LDA": 2.56}], "agreement": {"margin": 0.015, "all methods": {"on_each_member's_sign": {"agree": 7, "disagree": 0}, "on_each_pair's_order": {"agree": 21, "disagree": 0}}, "r²SCAN against r²SCAN+rVV10": {"on_each_member's_sign": {"agree": 7, "disagree": 0}, "on_each_pair's_order": {"agree": 21, "disagree": 0}, "mean_difference": -0.0514, "mean_absolute_difference_as_percent_of_the_mean_size": 3.0, "mean_absolute_difference_in_changes_between_members_as_percent_of_their_mean_size": 0.5}, "PBEsol against r²SCAN+rVV10": {"on_each_member's_sign": {"agree": 7, "disagree": 0}, "on_each_pair's_order": {"agree": 21, "disagree": 0}, "mean_difference": 0.0986, "mean_absolute_difference_as_percent_of_the_mean_size": 5.7, "mean_absolute_difference_in_changes_between_members_as_percent_of_their_mean_size": 11.0}, "LDA against r²SCAN+rVV10": {"on_each_member's_sign": {"agree": 7, "disagree": 0}, "on_each_pair's_order": {"agree": 21, "disagree": 0}, "mean_difference": 0.166, "mean_absolute_difference_as_percent_of_the_mean_size": 9.7, "mean_absolute_difference_in_changes_between_members_as_percent_of_their_mean_size": 11.2}}}, {"quantity": "the wurtzite phase's d33 with its plane clamped, in pm/V", "methods_and_checks": ["DFT, for one domain at 0 K, from structures that the learned potential PET-MAD proposed. Each functional has its own relaxations. Against measurements, the constants d of stress-free cells in r²SCAN+rVV10 had errors of −22 to +28% (9 values) in AlN and its alloys."], "members": [{"member": "-3%", "r²SCAN+rVV10": 2.84, "r²SCAN": 2.74, "PBEsol": 3.18, "LDA": 3.2}, {"member": "-2%", "r²SCAN+rVV10": 3.54, "r²SCAN": 3.43, "PBEsol": 3.99, "LDA": 3.99}, {"member": "-1%", "r²SCAN+rVV10": 4.32, "r²SCAN": 4.2, "PBEsol": 4.92, "LDA": 4.9}, {"member": "0%", "r²SCAN+rVV10": 5.2, "r²SCAN": 5.06, "PBEsol": 5.99, "LDA": 5.94}, {"member": "1%", "r²SCAN+rVV10": 6.21, "r²SCAN": 6.03, "PBEsol": 7.24, "LDA": 7.15}, {"member": "2%", "r²SCAN+rVV10": 7.42, "r²SCAN": 7.21, "PBEsol": 8.77, "LDA": 8.65}, {"member": "3%", "r²SCAN+rVV10": 8.99, "r²SCAN": 8.71, "PBEsol": 10.82, "LDA": 10.67}], "agreement": {"margin": 0.05, "all methods": {"on_each_member's_sign": {"agree": 7, "disagree": 0}, "on_each_pair's_order": {"agree": 21, "disagree": 0}}, "r²SCAN against r²SCAN+rVV10": {"on_each_member's_sign": {"agree": 7, "disagree": 0}, "on_each_pair's_order": {"agree": 21, "disagree": 0}, "mean_difference": -0.163, "mean_absolute_difference_as_percent_of_the_mean_size": 3.0, "mean_absolute_difference_in_changes_between_members_as_percent_of_their_mean_size": 2.8}, "PBEsol against r²SCAN+rVV10": {"on_each_member's_sign": {"agree": 7, "disagree": 0}, "on_each_pair's_order": {"agree": 21, "disagree": 0}, "mean_difference": 0.913, "mean_absolute_difference_as_percent_of_the_mean_size": 16.6, "mean_absolute_difference_in_changes_between_members_as_percent_of_their_mean_size": 23.8}, "LDA against r²SCAN+rVV10": {"on_each_member's_sign": {"agree": 7, "disagree": 0}, "on_each_pair's_order": {"agree": 21, "disagree": 0}, "mean_difference": 0.854, "mean_absolute_difference_as_percent_of_the_mean_size": 15.5, "mean_absolute_difference_in_changes_between_members_as_percent_of_their_mean_size": 20.9}}}, {"quantity": "the wurtzite phase's thickness coupling kt², in %", "methods_and_checks": ["DFT, for one domain at 0 K, from structures that the learned potential PET-MAD proposed. Each functional has its own relaxations. Against measurements, the coupling of stress-free cells in r²SCAN+rVV10 had errors of −4 to +94% (7 values) in AlN and its alloys."], "members": [{"member": "-3%", "r²SCAN+rVV10": 3.7, "r²SCAN": 3.4, "PBEsol": 4.0, "LDA": 4.3}, {"member": "-2%", "r²SCAN+rVV10": 5.1, "r²SCAN": 4.8, "PBEsol": 5.7, "LDA": 6.0}, {"member": "-1%", "r²SCAN+rVV10": 6.9, "r²SCAN": 6.5, "PBEsol": 7.7, "LDA": 8.1}, {"member": "0%", "r²SCAN+rVV10": 8.9, "r²SCAN": 8.4, "PBEsol": 10.0, "LDA": 10.5}, {"member": "1%", "r²SCAN+rVV10": 11.3, "r²SCAN": 10.7, "PBEsol": 12.7, "LDA": 13.3}, {"member": "2%", "r²SCAN+rVV10": 14.0, "r²SCAN": 13.4, "PBEsol": 16.0, "LDA": 16.6}, {"member": "3%", "r²SCAN+rVV10": 17.6, "r²SCAN": 16.7, "PBEsol": 20.2, "LDA": 20.9}], "agreement": {"margin": 0.15, "all methods": {"on_each_member's_sign": {"agree": 7, "disagree": 0}, "on_each_pair's_order": {"agree": 21, "disagree": 0}}, "r²SCAN against r²SCAN+rVV10": {"on_each_member's_sign": {"agree": 7, "disagree": 0}, "on_each_pair's_order": {"agree": 21, "disagree": 0}, "mean_difference": -0.514, "mean_absolute_difference_as_percent_of_the_mean_size": 5.3, "mean_absolute_difference_in_changes_between_members_as_percent_of_their_mean_size": 4.1}, "PBEsol against r²SCAN+rVV10": {"on_each_member's_sign": {"agree": 7, "disagree": 0}, "on_each_pair's_order": {"agree": 21, "disagree": 0}, "mean_difference": 1.26, "mean_absolute_difference_as_percent_of_the_mean_size": 13.0, "mean_absolute_difference_in_changes_between_members_as_percent_of_their_mean_size": 16.1}, "LDA against r²SCAN+rVV10": {"on_each_member's_sign": {"agree": 7, "disagree": 0}, "on_each_pair's_order": {"agree": 21, "disagree": 0}, "mean_difference": 1.74, "mean_absolute_difference_as_percent_of_the_mean_size": 18.1, "mean_absolute_difference_in_changes_between_members_as_percent_of_their_mean_size": 19.2}}}, {"quantity": "the wurtzite phase's C33, in GPa", "methods_and_checks": ["DFT, for one domain at 0 K, from structures that the learned potential PET-MAD proposed. Each functional has its own relaxations. Against measurements, the stiffness of stress-free cells in r²SCAN+rVV10 had errors of −16 to +14% (19 values) in AlN and its alloys."], "members": [{"member": "-3%", "r²SCAN+rVV10": 400.0, "r²SCAN": 398.0, "PBEsol": 372.0, "LDA": 390.0}, {"member": "-2%", "r²SCAN+rVV10": 375.0, "r²SCAN": 373.0, "PBEsol": 347.0, "LDA": 363.0}, {"member": "-1%", "r²SCAN+rVV10": 351.0, "r²SCAN": 350.0, "PBEsol": 324.0, "LDA": 339.0}, {"member": "0%", "r²SCAN+rVV10": 329.0, "r²SCAN": 328.0, "PBEsol": 301.0, "LDA": 315.0}, {"member": "1%", "r²SCAN+rVV10": 306.0, "r²SCAN": 306.0, "PBEsol": 278.0, "LDA": 291.0}, {"member": "2%", "r²SCAN+rVV10": 283.0, "r²SCAN": 284.0, "PBEsol": 255.0, "LDA": 267.0}, {"member": "3%", "r²SCAN+rVV10": 258.0, "r²SCAN": 260.0, "PBEsol": 230.0, "LDA": 240.0}], "agreement": {"margin": 1.5, "all methods": {"on_each_member's_sign": {"agree": 7, "disagree": 0}, "on_each_pair's_order": {"agree": 21, "disagree": 0}}, "r²SCAN against r²SCAN+rVV10": {"on_each_member's_sign": {"agree": 7, "disagree": 0}, "on_each_pair's_order": {"agree": 21, "disagree": 0}, "mean_difference": -0.429, "mean_absolute_difference_as_percent_of_the_mean_size": 0.4, "mean_absolute_difference_in_changes_between_members_as_percent_of_their_mean_size": 2.9}, "PBEsol against r²SCAN+rVV10": {"on_each_member's_sign": {"agree": 7, "disagree": 0}, "on_each_pair's_order": {"agree": 21, "disagree": 0}, "mean_difference": -27.9, "mean_absolute_difference_as_percent_of_the_mean_size": 8.5, "mean_absolute_difference_in_changes_between_members_as_percent_of_their_mean_size": 0.5}, "LDA against r²SCAN+rVV10": {"on_each_member's_sign": {"agree": 7, "disagree": 0}, "on_each_pair's_order": {"agree": 21, "disagree": 0}, "mean_difference": -13.9, "mean_absolute_difference_as_percent_of_the_mean_size": 4.2, "mean_absolute_difference_in_changes_between_members_as_percent_of_their_mean_size": 5.3}}}]}